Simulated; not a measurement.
{"formula": "Ba2CaWO6", "space_group": "I4/m", "property": "point defect", "of": {"defect": "Ba on Ca's site"}, "method": {"name": "HSE06 supercell at one k-point, with the atoms held where r²SCAN left them after a search in PBEsol, and corrected for its size", "program": "VASP 6.6.1, with our DFT code for the band gap and the permittivities, and pydefect 0.10.1 for the correction", "known_error": "This sort of defect wasn't checked systematically, but donors' levels deeper than 0.1 eV were 0.3 eV from measured ones on average, and anion vacancies' 0.5 eV; it binds localised holes less deeply than our study in r²SCAN, by up to 2 eV in the widest gaps."}, "notes": ["Charges from +2 to −2 were calculated, in a supercell of 60 atoms whose images lie 10.3 Å apart. There, at one mean-value k-point, away from Γ, VASP relaxed 17 defect structures with PBEsol, and then, with r²SCAN, the best at each charge that the defect held. A relaxation stops, often at its first step in the second functional, once it is predicted to gain under 4 meV more in the first or 8 meV in the second, and that gain is counted. One that runs out of steps may have up to 50 meV left. The size correction (after Kumagai and Oba) uses a static permittivity of 24 to 27 by axis.", "An electron that might trap itself beside it wasn't sought. This Ba has no valence electron left to give once the defect's charge is 0, so at +2 the further holes are on the host's atoms. Only the nearest neighbours are listed, so longer bonds may be left out.", "The remaining notes are on the crystal's structure and ground state.", "In a wide-gap oxide of Ti, V, Nb, Ta, Mo or W, the gap in r²SCAN is typically 0 to 15% below the measured edge of absorption, by our tests."], "caution": "Some of these results are doubtful; see the notes after them.", "structure": {"cell": {"a": 5.928, "c": 8.44}, "sites": [["Ba", "4d", 0, 0.5, 0.25], ["Ca", "2a", 0, 0, 0], ["W", "2b", 0, 0, 0.5], ["O", "4e", 0, 0, 0.2716], ["O", "8h", 0.2442, 0.2998, 0]], "relaxed_in": "r²SCAN", "starting_structure": "a measured one from the Crystallography Open Database"}, "values": {"host_band_gap_eV": 4.33, "stable_charges": [2, 0], "transition_levels": [{"charges": "+2/0", "above_valence_band_eV": 1.19, "below_conduction_band_eV": 3.14}]}, "ground_state": {"method": "r²SCAN", "program": "our DFT code", "energy_above_hull_meV_per_atom": 0, "magnetic_order": "none"}, "notes_on_the_results": {"notes": ["VASP then ran HSE06 on four of the defect's structures and on the perfect cell, with the atoms held. Those are the states that were stable in r²SCAN or might become so, and the hybrid hasn't tested any other charge. The valence-band top is the perfect cell's highest level, moved by r²SCAN's step from its k-point to the true top, and the gap of 4.3 eV is HSE06's by our DFT code. These values leave out spin–orbit coupling, which narrows the ground state's gap by 0.02 eV.", "As the Fermi level rises through the gap, the defect's charge goes from +2 to 0. (+2/0) lies 1.19 eV above the valence-band top and 3.14 eV below the conduction-band bottom. It takes more than one electron at once (negative U), and there the charge +1 lies 0.18 eV higher. No negative state was found to be stable in the gap.", "Counting from the valence-band top, the study from r²SCAN's energies, in the same gap, has (+2/+1) at 1.04 eV; (+1/0) at 1.22 eV. That study's energy at a charge of +1 isn't plain r²SCAN's, whose self-interaction tends to spread a carrier. The trapped hole's energy is taken from its orbital, as calculated in the same structure without that carrier.", "At a charge of 0, it has 6 O at 2.44 to 2.49 Å, where Ca had 6 O at 2.29 Å. At a charge of +2, it has 6 O at 2.44 to 2.79 Å, where Ca had 6 O at 2.29 Å, and lies 0.5 Å off the site, and one O atom has moved 1.4 Å away from the defect's site, and two O have formed a bond of 1.49 Å.", "With self-interaction taken out, the study in r²SCAN traps a hole 1.22 eV from the valence-band top, at a charge of +1. Methods can differ by half an eV or more on such a carrier, even on one structure.", "In the study in r²SCAN, but for the move of the valence-band top to HSE06's, the last hole at a charge of +2 is bound hardly more deeply, if at all, than one that traps itself in the perfect crystal, which gains 0.68 eV with its self-interaction avoided. So it may belong or pass to the host, and that charge may not be stable. In such a compound of W, HSE06's gap may be too wide as well as too narrow, and the levels' depths err with it."]}, "run_times": {"this_property": ["Our DFT code, HSE06 single point with band energies (10 atoms, 4×4×4 k-mesh, bands at 1 k-point): 28 s on 16 vCPUs (AMD EPYC).", "Our DFT code, r²SCAN single point with band energies (10 atoms, 5×5×5 k-mesh, bands at 4 k-points): 5 s on 4 vCPUs (AMD EPYC).", "Our DFT code, r²SCAN DFPT Γ-point phonons, permittivity and Born charges with their ground state (10 atoms, 4×4×4 k-mesh, further k-points of its own for the field's response): 15 s on 16 vCPUs (AMD EPYC).", "pydefect, finite-size charge corrections, 24 runs: 2 to 4 s each on 4 vCPUs (AMD EPYC), summing to 57 s.", "Its runs, timed or not, include those on the perfect crystal, and the semilocal search for the defect's structures."]}}